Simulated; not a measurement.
{"formula": "RhF3", "space_group": "Fd-3m", "property": "electronic permittivity and Born charges", "method": {"name": "HSE06 perturbation theory, with the ions held, on the structure from r²SCAN", "program": "dft", "known_error": "In our tests of HSE06 on 19 crystals without moments, the electronic permittivity was typically 2% from the measured one, and at worst 35% too low."}, "notes": ["The indices and the reflectance, at normal incidence, hold well below the gap and above the vibrations, and the polarisability is by Clausius and Mossotti's relation.", "Tensors have x along a and y in the plane of a and b, and a Born tensor is that of the atom at its site's listed position, with a row for each direction of the field.", "The structure's stability wasn't tested in HSE06.", "The remaining notes are on the crystal's structure and ground state.", "In our tests on compounds of Rh, Ir, Pd, Pt or Au with oxygen or a halogen, the gap in r²SCAN was typically 30 to 50% narrower than HSE06's, which may itself be too wide."], "caution": "Some of these results are doubtful; see the notes after them.", "values": {"electronic_permittivity": 2.8, "refractive_index": 1.67, "principal_refractive_indices": [1.674, 1.674, 1.674], "birefringence": 0.0, "reflectance_below_the_gap": 0.064, "electronic_polarisability_Å3_per_formula_unit": 6.07, "electronic_permittivity_tensor": [[2.8, 0, 0], [0, 2.8, 0], [0, 0, 2.8]], "born_charges_e": [{"site": "Rh", "mean": 3.01, "tensor": [[3.01, 0.07, 0.07], [0.07, 3.01, 0.07], [0.07, 0.07, 3.01]]}, {"site": "F", "mean": -1.0, "tensor": [[-0.3, 0, 0], [0, -1.36, 1.13], [0, 1.13, -1.36]]}]}, "structure": {"origin_choice": 2, "cell": {"a": 10.27}, "sites": [["Rh", "16c", 0, 0, 0], ["F", "48f", 0.3261, 0.125, 0.125]], "relaxed_in": "r²SCAN", "starting_structure": "a calculated one from the Open Quantum Materials Database"}, "ground_state": {"method": "r²SCAN", "program": "dft", "energy_above_hull_meV_per_atom": 31, "magnetic_order": "none"}, "notes_on_the_results": {"notes": ["Where the gap without exact exchange is narrow or closed, as it is here, HSE06's electronic permittivity can be far off.", "The remaining notes are on the crystal's structure and ground state.", "The crystal lies 31 meV per atom above another structure of this formula, a measured one (COD 2310599) in space group R-3c."]}, "run_times": {"this_property": ["HSE06 single point (16 atoms, 3×3×3 k-mesh): 7 s on 16 vCPUs (AMD EPYC).", "HSE06 DFPT permittivity and Born charges with their ground state (16 atoms, 3×3×3 k-mesh, further k-points of its own for the field's response): 73 s on 16 vCPUs (Intel Xeon).", "Together these used 21 vCPU-minutes."]}}